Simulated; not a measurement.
{"formula": "CaAlO(BO3)", "space_group": "Ccc2", "property": "point defect", "of": {"defect": "Be on B's site"}, "method": {"name": "r²SCAN supercell at one k-point, searched from several starting structures in PBEsol, corrected for its size, and set against HSE06's band edges", "program": "VASP 6.6.1, with our DFT code for the band edges and the permittivity, and pydefect 0.10.1 for the correction", "known_error": "Twenty-four acceptors' levels were 0.26 eV from measured ones on average, and mostly too deep; formation energies were 0.5 eV off for Schottky and Frenkel pairs, nearly all in halides, and a like calculation of neutral oxygen vacancies was 0.8 eV off."}, "notes": ["Charges from +3 to −1 were calculated, in a supercell of 84 atoms whose images lie 10.1 Å apart. There, at one mean-value k-point, away from Γ, VASP relaxed 18 defect structures with PBEsol, and then, with r²SCAN, the best at each charge that the defect held. A relaxation stops, often at its first step in the second functional, once it is predicted to gain under 4 meV more in the first or 8 meV in the second, and that gain is counted. One that runs out of steps may have up to 50 meV left. The size correction (after Kumagai and Oba) uses a static permittivity of 5.4 to 8.5 by axis.", "The remaining notes are on the crystal's structure and ground state.", "The gap in r²SCAN is typically 20 to 30% too narrow, by our tests."], "caution": "Some of these results are doubtful; see the notes after them.", "structure": {"cell": {"a": 8.259, "b": 15.232, "c": 5.751}, "sites": [["Ca", "8d", 0.1426, 0.093, 0], ["Al", "8d", 0.0136, 0.294, 0.2713], ["B", "8d", 0.2368, 0.39, 0.5342], ["O", "8d", 0.0316, 0.2332, 0.018], ["O", "8d", 0.131, 0.0579, 0.5632], ["O", "8d", 0.1511, 0.3671, 0.7316], ["O", "8d", 0.1881, 0.3611, 0.3169]], "relaxed_in": "r²SCAN", "starting_structure": "a measured one from the Crystallography Open Database"}, "values": {"host_band_gap_eV": 6.59, "stable_charges": [2, 1, 0, -1], "transition_levels": [{"charges": "+2/+1", "above_valence_band_eV": 1.14, "below_conduction_band_eV": 5.45}, {"charges": "+1/0", "above_valence_band_eV": 1.16, "below_conduction_band_eV": 5.43}, {"charges": "0/-1", "above_valence_band_eV": 1.77, "below_conduction_band_eV": 4.82}], "formation_energy_with_fermi_level_at_valence_band_top_eV": {"+2": 0.64, "+1": 1.78, "0": 2.94, "-1": 4.71}, "formation_energy_with_fermi_level_in_mid_gap_eV": 1.42, "growth_for_these_energies": {"favours_the_defect": "most", "chemical_potentials_from_elements_at_0_K_eV": {"Be": -4.99, "B": -5.13}, "in_equilibrium_with": ["the phases into which the crystal would decompose, in its place", "O₂ gas at 1000 K and 1 bar", "solid Al₂O₃ from the Materials Project", "solid Ca₂B₂O₅ from the Materials Project", "solid BeAl₂O₄ from the Materials Project", "solid Ca₃(BO₃)₂ from the Materials Project"]}, "unpaired_electrons": {"+2": 1, "+1": 0, "0": 1, "-1": 0}, "capture_of_a_carrier": {"charge_before": 0, "captures": "electron", "zero_phonon_line_eV": 4.82, "relaxation_energy_eV": 1.47, "mean_phonon_energy_meV": 73, "huang_rhys_factor": 20.2, "classical_barrier_to_nonradiative_capture_eV": 1.91, "emission_peak_if_radiative_eV": 3.35, "emission_width_at_300_K_eV": 0.82}}, "ground_state": {"method": "r²SCAN", "program": "our DFT code", "energy_above_hull_meV_per_atom": 10, "magnetic_order": "none"}, "notes_on_the_results": {"notes": ["Aligned by the mean electrostatic potential, HSE06's valence-band top lies 0.84 eV below r²SCAN's, and its conduction-band bottom 0.30 eV above r²SCAN's, whose gap is 5.45 eV with the supercell's settings. Unless it is said below, a deep level stays put while those edges move, so its depth changes by that edge's shift.", "At a charge of −1, it has 3 O at 1.53 Å, where B had 3 O at 1.38 Å. At a charge of 0, with one unpaired electron and 86% of the atoms' spin on two O, it has 3 O at 1.49 to 1.55 Å, where B had 3 O at 1.38 Å. At a charge of +1, it has 4 O at 1.50 to 1.70 Å, where B had 3 O at 1.38 Å, and lies 1.0 Å off the site, and one O atom has moved 0.8 Å off its site, and two O have formed a bond of 1.53 Å. At a charge of +2, with one unpaired electron and 83% of the atoms' spin on two O, it has 3 O at 1.47 to 1.61 Å, where B had 3 O at 1.38 Å (of which 1 O is now 1.85 Å away), and lies 1.1 Å off the site, and one Al atom has moved 1.1 Å away from the defect's site, and two O have formed a bond of 1.38 Å.", "These energies put the crystal 10 meV per atom above its competing phases of other formulas, which is within the functional's error, so it is taken as level with them, which narrows the chemical potentials' range or fixes them.", "At a charge of 0 the defect can capture an electron from the conduction-band bottom, which frees 4.82 eV. The atoms then move, by 2.6 amu^½ Å in mass-weighted distance, and give 1.47 eV to phonons, so the emission peaks at 3.35 eV. Of that relaxation, 0.42 eV is the correction for the cell's size, mostly for the ions' polarisation beyond it. The motion and its forces are only those within the cell. By the forces that set off that motion, the phonons' mean energy is 73 meV, and so the Huang–Rhys factor is 20. That makes the band 0.77 eV wide at half its height in the cold, and 0.82 eV at 300 K. The two states' parabolas cross 1.9 eV up, which is the classical barrier to capture without light. Any error in HSE06's gap passes into these energies. Stiff modes rule the phonons' mean energy, so the Huang–Rhys factor is a lower bound. In our tests in GaN, this method's emission peaks were 0.15 to 0.9 eV too low.", "These numbers aren't settled, and are only for information. With the Fermi level at the valence-band top, the formation energy came out at 1.08 eV at a charge of +3.", "O₂ is taken as no richer than at 1000 K and 1 bar, and all else is at 0 K. With the Fermi level less than 1.87 eV below the conduction-band bottom its energy is below zero, so it would form until it had pushed the Fermi level back.", "By this method, the last hole at a charge of +2 and +1 is bound hardly more deeply, if at all, than one that traps itself in the perfect crystal, which gains 1.17 eV with its self-interaction avoided. So it may belong or pass to the host, and those charges may not be stable. The charge +1 is stable by only 0.01 eV, which is within this method's error, so it may not be stable at all. This Be has no valence electron left to give once the defect's charge is −1, so at +1 the further holes are on the host's atoms. Only the nearest neighbours are listed, so longer bonds may be left out. HSE06 often makes so wide a gap too narrow, by a few tenths of an eV or, in the widest, by over 2 eV, so levels may lie further from one edge or both than is given, and one just inside the true gap may be missed. The edges' error also passes into the formation energies of charged states, and of those with a shallow or localised carrier."]}, "run_times": {"this_property": ["Our DFT code, r²SCAN single point (28 atoms, 24 k-points): 9 s on 4 vCPUs (AMD EPYC).", "Our DFT code, HSE06 single point (28 atoms, 24 k-points): 47 s on 16 vCPUs (AMD EPYC).", "Our DFT code, r²SCAN single point with band energies (28 atoms, 48 k-points, bands at 4 k-points): 24 s on 4 vCPUs (AMD EPYC).", "Our DFT code, r²SCAN DFPT Γ-point phonons, permittivity and Born charges with their ground state (28 atoms, 24 k-points, further k-points of its own for the field's response): 74 s on 16 vCPUs (AMD EPYC).", "pydefect, finite-size charge corrections, 22 runs: 2 to 4 s each on 4 vCPUs (AMD EPYC), summing to 54 s.", "Its runs, timed or not, include those on the perfect crystal, and any on an element, but not those behind its hull of competing phases."]}}